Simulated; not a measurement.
{"formula": "Zr2TeSe2", "space_group": "Immm", "property": "plasma frequency and Fermi velocity", "method": {"name": "r²SCAN+rVV10", "program": "The DFT code and BoltzTraP2 26.3.1", "known_error": "In our tests on 28 metals, its plasma frequencies missed the measured ones by 13% in the median and were mostly too high, most of all in the magnets Fe and FeSn, at 1.7 and 2.6 times the measured."}, "notes": ["BoltzTraP2 interpolated the bands from 711 irreducible k-points. The sums over the Fermi surface are at 300 K, without spin–orbit coupling. The plasma frequency is Drude's, unscreened. All electrons are taken to have one mean free path λ, which isn't calculated. Correlations that make electrons heavier are left out."], "values": {"plasma_frequency_eV": 4.07, "rms_fermi_velocity_1e5_m_per_s": 5.59, "resistivity_times_mean_free_path_1e-16_ohm_m2": 17.5, "lowest_plasma_frequency_eV": 2.15, "highest_plasma_frequency_eV": 5.73, "resistivity_times_mean_free_path_along_best_axis_1e-16_ohm_m2": 9.97, "resistivity_times_mean_free_path_along_worst_axis_1e-16_ohm_m2": 48.8}, "structure": {"cell": {"a": 3.855, "b": 5.317, "c": 12.122}, "sites": [["Zr", "4i", 0, 0, 0.1811], ["Te", "2b", 0, 0.5, 0.5], ["Se", "4j", 0.5, 0, 0.3398]], "relaxed_in": "r²SCAN+rVV10", "starting_structure": "a calculated one from the Alexandria database"}, "ground_state": {"method": "r²SCAN+rVV10", "program": "dft", "energy_above_hull_meV_per_atom": 99, "magnetic_order": "none"}, "notes_on_the_results": {"notes": ["The plasma frequency is 5.73 eV along b, 3.49 along a and 2.15 along c, with a root mean square of 4.07. On their own k-mesh, these sums have 0.50 states per eV and atom at the Fermi level.", "The resistivity times λ is 9.97 × 10⁻¹⁶ Ω m² along b, 19.9 along a and 48.8 along c, with a harmonic mean of 17.5."]}, "run_times": {"this_property": ["r²SCAN+rVV10 single point with band energies (5 atoms, 432 k-points, bands at 110 k-points): 15 s on 4 vCPUs (Intel Xeon).", "r²SCAN+rVV10 single point with band energies, 4 runs (5 atoms, 432 k-points): from 9 s (bands at 308 k-points) to 13 s (bands at 711 k-points) on 16 vCPUs, summing to 44 s.", "BoltzTraP2, band interpolation and Boltzmann transport, 3 runs (5 atoms, 4 bands): from 5 s (110 irreducible k-points) to 6 s (711 irreducible k-points) on 4 vCPUs (AMD EPYC), summing to 16 s.", "Together these used 14 vCPU-minutes."]}}